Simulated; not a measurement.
{"formula": "Rh4SnAs3", "space_group": "Imm2", "property": "electric field gradients and quadrupole couplings", "method": {"name": "r²SCAN", "program": "dft", "known_error": "In our tests on 74 crystals, 83 quadrupole couplings of various elements lay typically 10% from the measured ones, and within 25% four times in five, though small ones can be far off."}, "notes": ["The gradients are for atoms at rest. Vzz is the tensor's principal value of largest size. A coupling is the size of eQVzz/h, for the isotope's tabulated quadrupole moment Q (Stone, IAEA, INDC(NDS)-0833, 2021). A site's number counts its element's sites in the structure's order.", "Spin–orbit coupling is left out, which can move the gradients at and beside Sn. In our tests it moved some heavy elements' by next to nothing, and Bi's in Bi₂Se₃ by over half."], "caution": "Some of these results are doubtful; see the notes after them.", "values": {"sites": {"Rh1": {"Vzz_1e21_V_per_m2": -3.76, "asymmetry": 0.32}, "Rh2": {"Vzz_1e21_V_per_m2": 2.5, "asymmetry": 0.06}, "Sn": {"Vzz_1e21_V_per_m2": -6.75, "asymmetry": 0.32}, "As1": {"Vzz_1e21_V_per_m2": -12.2, "asymmetry": 0.63, "Vzz_axis": "along b", "isotope": "75As", "quadrupole_coupling_size_MHz": 91.5, "highest_NQR_line_MHz": 48.6}, "As2": {"Vzz_1e21_V_per_m2": -4.64, "asymmetry": 0.71, "Vzz_axis": "at 22° to its shortest bond (to Rh)", "isotope": "75As", "quadrupole_coupling_size_MHz": 34.9, "highest_NQR_line_MHz": 18.9}}}, "structure": {"cell": {"a": 3.606, "b": 11.833, "c": 6.176}, "sites": [["Rh", "4d", 0, 0.1273, 0], ["Rh", "4d", 0, 0.3587, 0.0998], ["Sn", "2a", 0, 0, 0.39], ["As", "2b", 0, 0.5, 0.3734], ["As", "4d", 0, 0.2817, 0.7237]], "relaxed_in": "r²SCAN", "starting_structure": "a calculated one, made by putting other elements into a structure from the Materials Project or the Crystallography Open Database and relaxing it with the learned potential PET-OMat"}, "ground_state": {"method": "r²SCAN", "program": "dft", "energy_above_hull_meV_per_atom": 49, "magnetic_order": "none"}, "notes_on_the_results": {"notes": ["By Löwdin's projections, As1's p orbital along the axis of Vzz holds 1.25 electrons, and the two across it 1.10 each on average; As2's p orbital along the axis of Vzz holds 1.16 electrons, and the two across it 1.11 each on average. These counts move charge from anions to cations, so they compare only between sites with like neighbours, and to about 0.03 electron. In our tests an imbalance of under 0.2 electron followed the gradient poorly.", "At Rh1, Rh2 and Sn, a coarser mesh of k-points may change the gradient by up to a quarter, or by 0.04 × 10²¹ V/m² where it is small.", "The remaining notes are on the crystal's structure and ground state.", "Another structure of this formula, one from OQMD in space group Pm, lies 17 meV per atom below the crystal."]}, "run_times": {"this_property": ["r²SCAN single point with electric field gradients, 2 runs (8 atoms): 21 s (1,536 k-points) and 33 s (3,000 k-points) on 16 vCPUs (AMD EPYC).", "r²SCAN single point (8 atoms, 648 k-points): 68 s on 4 vCPUs (Intel Xeon).", "Together these used 19 vCPU-minutes."]}}